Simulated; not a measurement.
{"formula": "YRh2In2", "space_group": "P2_1/m", "property": "Bader charges", "method": {"name": "r²SCAN, with Bader's analysis of the density", "program": "our DFT code", "known_error": "In our tests on over 100 crystals, our DFT code's and VASP's mean charges of an element differed by 0.01 e in the median, and by about 0.3 e at most, in perchlorates, where our DFT code's match a calculation with all the electrons."}, "notes": ["Sites are numbered by element in the order of the structure's list, and are given only where an element's atoms differ by 0.05 e or more.", "A Bader charge is not an oxidation state: in a salt it's usually smaller, and in an alloy it also counts how the atoms share the space.", "Our own script averages the atoms' charges, and gives any maximum of the density on a bond between two like atoms of a non-metal or metalloid to those atoms.", "Electrons between the atoms, as in an electride, count as an atom's unless the density has a maximum there."], "structure": {"cell": {"a": 5.193, "b": 4.615, "c": 8.873, "beta": 105.28}, "sites": [["Y", "2e", 0.1902, 0.25, 0.2682], ["Rh", "2e", 0.1113, 0.25, 0.9091], ["Rh", "2e", 0.7006, 0.25, 0.529], ["In", "2e", 0.2481, 0.25, 0.6362], ["In", "2e", 0.6489, 0.25, 0.9732]], "relaxed_in": "r²SCAN", "starting_structure": "a calculated one from the Alexandria database"}, "values": {"mean_charges_e": {"Y": 1.74, "Rh": -1.11, "In": 0.24}, "charges_of_unlike_sites_e": {"Rh1": -1.14, "Rh2": -1.08}, "mean_basin_volumes_Å3": {"Y": 15.7, "Rh": 22.7, "In": 20.7}}, "ground_state": {"method": "r²SCAN", "program": "our DFT code", "energy_above_hull_meV_per_atom": 95, "magnetic_order": "none"}, "run_times": {"this_property": ["Our DFT code, r²SCAN single point with Bader charges (10 atoms, 480 k-points): 18 s on 16 vCPUs (AMD EPYC)."]}}